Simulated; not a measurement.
{"formula": "Na2Ca3B5O8(SO4)2(OH)2Cl", "space_group": "C2/c", "property": "point defect", "of": {"defect": "Cl vacancy"}, "method": {"name": "DD-RSH-CAM supercell at one k-point, with the atoms held where r²SCAN left them after a search in PBEsol, and corrected for its size", "program": "VASP 6.6.1, with our DFT code for the band gap and the permittivities, and pydefect 0.10.1 for the correction", "known_error": "Seven anion vacancies' levels were 0.2 eV from measured ones on average."}, "notes": ["Charges from +1 to −1 were calculated, in a supercell of 198 atoms whose images lie 10.1 Å apart. There, at one mean-value k-point, away from Γ, VASP relaxed eight defect structures with PBEsol, and then, with r²SCAN, the best at each charge that the defect held. A relaxation stops, often at its first step in the second functional, once it is predicted to gain under 4 meV more in the first or 8 meV in the second, and that gain is counted. One that runs out of steps may have up to 50 meV left. The size correction (after Kumagai and Oba) uses a static permittivity of 6.8 to 7.9 by axis.", "Only the nearest neighbours are listed, so longer bonds may be left out.", "In our tests on nine oxides of Zn, Cd or main-group metals, DD-RSH-CAM's gap was always wider than the measured one, by 0.7 eV on average. So this gap may be too wide, and levels may lie nearer one edge or both than is given.", "The remaining notes are on the crystal's structure and ground state.", "The gap in r²SCAN is typically 20 to 30% too narrow, by our tests."], "caution": "Some of these results are doubtful; see the notes after them.", "structure": {"cell": {"a": 10.088, "b": 7.825, "c": 18.704, "beta": 92.82}, "sites": [["Na", "8f", 0.157, 0.2775, 0.0764], ["Ca", "4e", 0, 0.3928, 0.25], ["Ca", "8f", 0.0879, 0.2595, 0.5975], ["H", "8f", 0.1523, 0.0551, 0.423], ["B", "4e", 0, 0.8067, 0.25], ["B", "8f", 0.1658, 0.0137, 0.8175], ["B", "8f", 0.2397, 0.2694, 0.7496], ["S", "8f", 0.1376, 0.477, 0.4223], ["Cl", "4a", 0, 0, 0], ["O", "8f", 0.0128, 0.4548, 0.3759], ["O", "8f", 0.0397, 0.1017, 0.8151], ["O", "8f", 0.1105, 0.3114, 0.7297], ["O", "8f", 0.1352, 0.345, 0.9499], ["O", "8f", 0.1383, 0.3542, 0.4809], ["O", "8f", 0.154, 0.1425, 0.2725], ["O", "8f", 0.22, 0.0338, 0.3891], ["O", "8f", 0.2291, 0.3709, 0.2096], ["O", "8f", 0.2471, 0.0446, 0.6223]], "relaxed_in": "r²SCAN", "starting_structure": "a calculated one from the Materials Project"}, "values": {"host_band_gap_eV": 10.04, "stable_charges": [1, -1], "transition_levels": [{"charges": "+1/-1", "above_valence_band_eV": 6.98, "below_conduction_band_eV": 3.07}]}, "ground_state": {"method": "r²SCAN", "program": "our DFT code", "energy_above_hull_meV_per_atom": 0, "magnetic_order": "none"}, "notes_on_the_results": {"notes": ["VASP then ran DD-RSH-CAM on three of the defect's structures and on the perfect cell, with the atoms held. Those are the states that were stable in r²SCAN or might become so, and the hybrid hasn't tested any other charge. The valence-band top is the perfect cell's highest level, moved by r²SCAN's step from its k-point to the true top, and the gap of 10.0 eV is DD-RSH-CAM's by our DFT code. DD-RSH-CAM's share of exact exchange falls from 100% at short range to 39% at long range, which is the inverse of the crystal's electronic permittivity, and is half way between at 0.3 Å.", "As the Fermi level rises through the gap, the defect's charge goes from +1 to −1. (+1/−1) lies 6.98 eV above the valence-band top and 3.07 eV below the conduction-band bottom. It takes more than one electron at once (negative U), and there the charge 0 lies 0.57 eV higher.", "Counting from the valence-band top, the study from r²SCAN's energies, in HSE06's gap of 7.5 eV, has (+1/−1) at 5.01 eV. That puts (+1/−1) 2.50 eV below HSE06's conduction-band bottom.", "At a charge of +1, its 2 nearest H (at first 2.20 Å away) move about 0.25 Å outwards. At a charge of −1, one H atom nearby moves 2.7 Å, into the empty site, and then has 1 H at 1.53 Å.", "At a charge of −1, DD-RSH-CAM leaves a force of 1.0 eV/Å, net of any in the perfect cell, on an atom, so that state might gain up to some tenths of an eV by relaxing."]}, "run_times": {"this_property": ["Our DFT code, r²SCAN DFPT permittivity and Born charges with their ground state (66 atoms, 16 k-points, further k-points of its own for the field's response): 95 s on 16 vCPUs (Intel Xeon).", "Our DFT code, RPA@r²SCAN dielectric matrix at one q-point with its ground state (66 atoms, 2 k-points, 3,076 empty bands, 100 eV screening cutoff): 4.9 min on 16 vCPUs (Intel Xeon).", "Our DFT code, DD-RSH-CAM single point (66 atoms, 9 k-points): 6.3 min on 16 vCPUs (Intel Xeon).", "Our DFT code, DD-RSH-CAM's screened stand-in single point with band energies (66 atoms, 9 k-points, bands at 1 k-point): 5.8 min on 16 vCPUs (Intel Xeon).", "Our DFT code, r²SCAN single point (66 atoms, 16 k-points): 10 s on 16 vCPUs (AMD EPYC).", "Our DFT code, HSE06 single point with band energies (66 atoms, 9 k-points, bands at 1 k-point): 3.3 min on 16 vCPUs (AMD EPYC).", "Our DFT code, r²SCAN single point with band energies (66 atoms, 30 k-points, bands at 4 k-points): 13 s on 16 vCPUs (AMD EPYC).", "Our DFT code, r²SCAN DFPT Γ-point phonons, permittivity and Born charges with their ground state (66 atoms, 16 k-points, further k-points of its own for the field's response): 4.1 min on 16 vCPUs (AMD EPYC).", "pydefect, finite-size charge corrections, 10 runs: 2 to 5 s each on 4 vCPUs, summing to 37 s.", "Its runs, timed or not, include those on the perfect crystal, and the semilocal search for the defect's structures."]}}